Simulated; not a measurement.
{"material": "amorphous AlBO₃ on InGaP₂", "family": "amorphous insulators on silicon, germanium and other cubic channels", "design": {"channel": "InGaP2", "host": "B", "guest": "Al", "share": 0.5, "nitrogen": 0}, "what": "one periodic stack of amorphous AlBO₃ and InGaP₂(001), with two interfaces", "formula": "Al32Ga24In24B32O108P40", "method": "A stack is periodic, with two abrupt interfaces on InGaP₂(001), and has no native oxide, interlayer, hydrogen or fixed charge. Both of the channel's faces end in Ga and In. The insulator has just enough extra anions to take the electrons of the faces' cut bonds. The channel is an unstrained, ordered cell of eight atoms, and not a random alloy. The insulator was melted and quenched between the faces by the learned potential PET-MAD, with every mass set to 25 u, under restraints that keep the channel whole, its back bonds free of anions, the anions apart and the film unpolarised. Then r²SCAN relaxed it for up to about eight steps at one k-point, with the channel's inner planes held, and lined up the two sides by the potentials at their atoms. The insulator's edges are medians over 6 cells of the glass alone, which PET-MAD quenched and r²SCAN relaxed. They are from PBE0 with 1/ε∞ of exact exchange, in one snapshot of PET-MAD's zero-point and 300 K vibrations. The channel's edges are HSE06's at r²SCAN's lattice, with the valence edge raised as spin–orbit coupling raises r²SCAN's. The code is our DFT code, but for the channel's lattice and spin–orbit shift and the glass's ε∞, which are VASP's.", "check_against_measurements": {"summary": "This method failed its check, against internal photoemission from one group on 12 channels and photoemission from seven groups on silicon. Between channels, a change in the insulator's conduction edge over the channel's valence edge was 0.68 eV off (root mean square), where 0.5 was allowed and predicting no change gives 0.70. A change of insulator was 0.69 eV off for electrons, against 0.64, and 0.87 for holes, against 0.92. Without silica, both were about twice as far off as predicting no change. Against internal photoemission, the conduction edges of insulators other than silica lay 0.5 eV too low on silicon, on average, and 0.5 eV too high on germanium. Barriers for holes were 0.7 eV too high on average, and Al₂O₃'s and HfO₂'s on silicon 0.9 to 2.3 eV too high. Nine of the alloy channels weren't compared, SiGe among them. The channel's gap, which the barrier for electrons subtracts, is unchecked, as are the density, the permittivity and the bonds.", "properties": {}}, "caveats": ["The potential feels no long-range field, and it sets where the ions near the interface end up, and so the interface's dipole. Melting eight pairs again in r²SCAN moved their mean barriers by up to 0.7 eV, and the standard errors leave that out.", "A stack has a gap if r²SCAN gives it over 0.3 eV at its one k-point. The others are averaged in, and the mean is unsound if they are the majority.", "By our own rule, a cell is partly crystallised if its cations' strongest Bragg peak is over half a perfect crystal's. Glassy ones have 0.15 to 0.4 of it, and some lie between.", "The hybrid's gaps of these glasses can miss those of real films by about 2 eV either way. Silica's is 9.9 eV against a measured 8.9 (Afanas'ev and Stesmans, 2000)."], "this_stack": {"electron_barrier_ev": 4.069, "hole_barrier_ev": 2.67, "r2scan_gap_at_one_k_point_ev": 1.58}, "mean_of_all_stacks": {"electron_barrier_ev": 3.414, "hole_barrier_ev": 3.325, "percent_with_a_gap": 100.0}, "partly_crystallised": false, "strongest_bragg_peak_of_the_cations": 0.174, "mean_atom_of_the_channel_faces": {"bonds_to_insulator_anions": 2.188, "bonds_to_insulator_cations": 0.312, "bonds_along_the_face": 0.0, "share_with_under_four_bonds": 0.188}, "largest_force_left_ev_angstrom": 0.131, "quench_ps": 13.8, "structure_from_learned_potential": {"lattice_angstrom": [[11.355, 0.0, 0.0], [0.0, 11.355, 0.0], [0.0, 0.0, 33.269]], "sites_fractional": [["Ga", 0.0089, 0.0209, 0.4165], ["In", 0.257, 0.2515, 0.4292], ["Ga", 0.9972, 0.4861, 0.4223], ["In", 0.2142, 0.732, 0.4322], ["Ga", 0.5545, 0.0231, 0.4132], ["In", 0.7201, 0.2667, 0.4343], ["Ga", 0.5301, 0.5426, 0.4269], ["In", 0.7998, 0.7789, 0.4279], ["P", 0.124, 0.37, 0.3829], ["P", 0.3974, 0.1271, 0.3856], ["P", 0.115, 0.8713, 0.3832], ["P", 0.383, 0.6396, 0.3899], ["P", 0.6116, 0.3876, 0.3836], ["P", 0.8818, 0.1499, 0.3825], ["P", 0.6353, 0.8664, 0.3817], ["P", 0.8899, 0.6255, 0.3828], ["Ga", 0.0037, 0.2538, 0.3399], ["In", 0.2559, 0.0008, 0.3428], ["Ga", 0.0025, 0.7488, 0.34], ["In", 0.2563, 0.5053, 0.343], ["Ga", 0.504, 0.2547, 0.3409], ["In", 0.7619, 0.0113, 0.3404], ["Ga", 0.5008, 0.7526, 0.3418], ["In", 0.7525, 0.5024, 0.3408], ["P", 0.1144, 0.125, 0.2986], ["P", 0.3856, 0.375, 0.2986], ["P", 0.1144, 0.625, 0.2986], ["P", 0.3856, 0.875, 0.2986], ["P", 0.6144, 0.125, 0.2986], ["P", 0.8856, 0.375, 0.2986], ["P", 0.6144, 0.625, 0.2986], ["P", 0.8856, 0.875, 0.2986], ["Ga", 0.0, 0.0, 0.256], ["In", 0.25, 0.25, 0.256], ["Ga", 0.0, 0.5, 0.256], ["In", 0.25, 0.75, 0.256], ["Ga", 0.5, 0.0, 0.256], ["In", 0.75, 0.25, 0.256], ["Ga", 0.5, 0.5, 0.256], ["In", 0.75, 0.75, 0.256], ["P", 0.1144, 0.375, 0.2133], ["P", 0.3856, 0.125, 0.2133], ["P", 0.1144, 0.875, 0.2133], ["P", 0.3856, 0.625, 0.2133], ["P", 0.6144, 0.375, 0.2133], ["P", 0.8856, 0.125, 0.2133], ["P", 0.6144, 0.875, 0.2133], ["P", 0.8856, 0.625, 0.2133], ["Ga", 0.0, 0.25, 0.1706], ["In", 0.25, 0.0, 0.1706], ["Ga", 0.0, 0.75, 0.1706], ["In", 0.25, 0.5, 0.1706], ["Ga", 0.5, 0.25, 0.1706], ["In", 0.75, 0.0, 0.1706], ["Ga", 0.5, 0.75, 0.1706], ["In", 0.75, 0.5, 0.1706], ["P", 0.1144, 0.125, 0.128], ["P", 0.3856, 0.375, 0.128], ["P", 0.1144, 0.625, 0.128], ["P", 0.3856, 0.875, 0.128], ["P", 0.6144, 0.125, 0.128], ["P", 0.8856, 0.375, 0.128], ["P", 0.6144, 0.625, 0.128], ["P", 0.8856, 0.875, 0.128], ["Ga", 0.0051, 0.9934, 0.0853], ["In", 0.2521, 0.2499, 0.0851], ["Ga", 0.0013, 0.4964, 0.0857], ["In", 0.2513, 0.7488, 0.0847], ["Ga", 0.5012, 0.0013, 0.0869], ["In", 0.7567, 0.2464, 0.0859], ["Ga", 0.4971, 0.5032, 0.0874], ["In", 0.7541, 0.7477, 0.085], ["P", 0.1264, 0.3855, 0.0411], ["P", 0.3915, 0.1238, 0.0433], ["P", 0.126, 0.8828, 0.0391], ["P", 0.3841, 0.6184, 0.0427], ["P", 0.6222, 0.3846, 0.0497], ["P", 0.8855, 0.1133, 0.0414], ["P", 0.6174, 0.8799, 0.0453], ["P", 0.8778, 0.6105, 0.0423], ["Ga", 0.036, 0.2239, 0.0143], ["In", 0.3022, 0.9806, 0.9941], ["Ga", 0.0245, 0.7218, 0.014], ["In", 0.2791, 0.4991, 0.9889], ["Ga", 0.5142, 0.2582, 0.0085], ["In", 0.7204, 0.0187, 0.9991], ["Ga", 0.4983, 0.7545, 0.0048], ["In", 0.7079, 0.5088, 0.9949], ["O", 0.2743, 0.0819, 0.9377], ["O", 0.3903, 0.3411, 0.4564], ["B", 0.9029, 0.311, 0.4864], ["O", 0.2084, 0.3152, 0.5493], ["Al", 0.6989, 0.2844, 0.5988], ["Al", 0.5969, 0.8725, 0.8293], ["B", 0.332, 0.4404, 0.8489], ["Al", 0.4217, 0.5962, 0.6777], ["O", 0.2011, 0.7342, 0.4964], ["O", 0.9409, 0.3349, 0.5235], ["B", 0.4036, 0.697, 0.5998], ["O", 0.269, 0.3222, 0.6755], ["O", 0.1083, 0.8583, 0.7937], ["O", 0.8067, 0.0127, 0.5896], ["Al", 0.4435, 0.615, 0.8934], ["B", 0.0529, 0.9558, 0.5425], ["O", 0.6406, 0.6589, 0.4438], ["O", 0.7431, 0.5926, 0.6456], ["B", 0.0082, 0.0954, 0.887], ["O", 0.5351, 0.0476, 0.603], ["O", 0.5177, 0.6658, 0.5973], ["B", 0.4868, 0.441, 0.9541], ["O", 0.3533, 0.1441, 0.8738], ["O", 0.2224, 0.4922, 0.5879], ["O", 0.6857, 0.7384, 0.82], ["Al", 0.4661, 0.3055, 0.7527], ["O", 0.6052, 0.0786, 0.6851], ["B", 0.4974, 0.3526, 0.4727], ["B", 0.4575, 0.3002, 0.5815], ["O", 0.8618, 0.2352, 0.6014], ["O", 0.7269, 0.4431, 0.7113], ["Al", 0.9154, 0.0925, 0.6188], ["B", 0.3729, 0.1218, 0.9122], ["B", 0.6993, 0.9191, 0.9107], ["O", 0.873, 0.0496, 0.6683], ["O", 0.8051, 0.5832, 0.9469], ["O", 0.5416, 0.2954, 0.6106], ["B", 0.8459, 0.6767, 0.5264], ["B", 0.2174, 0.732, 0.6386], ["O", 0.7802, 0.7065, 0.4912], ["O", 0.1473, 0.479, 0.5093], ["O", 0.7446, 0.5036, 0.8148], ["B", 0.8829, 0.5895, 0.9139], ["B", 0.8224, 0.2259, 0.8814], ["O", 0.2125, 0.074, 0.8074], ["O", 0.5509, 0.46, 0.4725], ["O", 0.0078, 0.1394, 0.7429], ["B", 0.3667, 0.8101, 0.8583], ["O", 0.4748, 0.1338, 0.9319], ["O", 0.1486, 0.2804, 0.4839], ["O", 0.4214, 0.5001, 0.8578], ["Al", 0.8806, 0.42, 0.8234], ["B", 0.1595, 0.1301, 0.9418], ["O", 0.7532, 0.6897, 0.7346], ["Al", 0.627, 0.1555, 0.9304], ["O", 0.2547, 0.1873, 0.7345], ["O", 0.2087, 0.8477, 0.6391], ["O", 0.514, 0.0775, 0.5207], ["Al", 0.7074, 0.6154, 0.8489], ["O", 0.4198, 0.5339, 0.9394], ["Al", 0.1633, 0.1249, 0.493], ["O", 0.5811, 0.6658, 0.5138], ["O", 0.612, 0.6666, 0.9783], ["O", 0.9997, 0.5762, 0.9185], ["O", 0.0612, 0.056, 0.6126], ["O", 0.7732, 0.9969, 0.5216], ["O", 0.3421, 0.7293, 0.8876], ["O", 0.2134, 0.5291, 0.7754], ["O", 0.6785, 0.9125, 0.782], ["O", 0.7408, 0.8201, 0.9283], ["O", 0.4185, 0.3639, 0.9786], ["O", 0.8821, 0.3014, 0.6972], ["B", 0.2467, 0.2991, 0.7208], ["O", 0.3353, 0.74, 0.5706], ["B", 0.7021, 0.0162, 0.7637], ["Al", 0.6267, 0.0221, 0.5609], ["B", 0.1497, 0.3584, 0.6739], ["O", 0.6387, 0.1156, 0.7731], ["O", 0.314, 0.1108, 0.4995], ["Al", 0.2773, 0.8239, 0.5327], ["Al", 0.1479, 0.9455, 0.8322], ["O", 0.0065, 0.8984, 0.7326], ["O", 0.1367, 0.0918, 0.4415], ["B", 0.8436, 0.9688, 0.5539], ["O", 0.056, 0.0532, 0.5195], ["Al", 0.6131, 0.7267, 0.561], ["O", 0.5669, 0.6332, 0.6881], ["Al", 0.1301, 0.4344, 0.8061], ["B", 0.255, 0.3839, 0.5788], ["O", 0.1312, 0.1368, 0.9822], ["O", 0.9538, 0.5002, 0.5934], ["O", 0.3256, 0.381, 0.7431], ["B", 0.5137, 0.1476, 0.6816], ["Al", 0.9374, 0.0239, 0.7177], ["Al", 0.6327, 0.4924, 0.6693], ["O", 0.077, 0.6095, 0.4469], ["B", 0.4278, 0.0663, 0.6167], ["B", 0.5332, 0.1081, 0.7929], ["O", 0.6999, 0.0169, 0.9372], ["O", 0.9088, 0.813, 0.789], ["O", 0.5758, 0.2606, 0.4851], ["Al", 0.3534, 0.0601, 0.8307], ["O", 0.8926, 0.1261, 0.8887], ["O", 0.5995, 0.6324, 0.8901], ["O", 0.855, 0.36, 0.7734], ["Al", 0.8052, 0.5548, 0.5994], ["B", 0.1662, 0.3642, 0.5139], ["O", 0.1089, 0.6474, 0.9761], ["Al", 0.1856, 0.9698, 0.6085], ["O", 0.8319, 0.6201, 0.8794], ["O", 0.7109, 0.2291, 0.8967], ["O", 0.2422, 0.3816, 0.8409], ["Al", 0.7031, 0.7097, 0.6861], ["O", 0.7833, 0.0176, 0.7335], ["B", 0.0878, 0.5636, 0.9455], ["B", 0.6577, 0.6717, 0.4846], ["Al", 0.97, 0.2967, 0.7426], ["Al", 0.4176, 0.3142, 0.6533], ["B", 0.2867, 0.5071, 0.7455], ["Al", 0.0959, 0.5225, 0.6154], ["O", 0.6574, 0.1896, 0.5528], ["O", 0.4657, 0.7957, 0.8368], ["O", 0.9606, 0.6542, 0.5238], ["O", 0.753, 0.4206, 0.5774], ["O", 0.4467, 0.1897, 0.7889], ["O", 0.3224, 0.0358, 0.6018], ["O", 0.0862, 0.1593, 0.9125], ["Al", 0.9007, 0.3609, 0.5724], ["B", 0.0077, 0.8532, 0.7712], ["B", 0.3997, 0.0343, 0.5107], ["O", 0.8881, 0.9428, 0.4481], ["O", 0.6399, 0.1833, 0.9841], ["O", 0.351, 0.3323, 0.6004], ["O", 0.4017, 0.8456, 0.9756], ["Al", 0.7291, 0.9914, 0.6809], ["O", 0.7102, 0.8496, 0.6686], ["O", 0.8984, 0.3916, 0.4548], ["O", 0.0083, 0.4969, 0.8254], ["O", 0.6524, 0.9327, 0.8743], ["O", 0.6022, 0.4247, 0.9506], ["O", 0.57, 0.3996, 0.7689], ["O", 0.7147, 0.3497, 0.6522], ["O", 0.8664, 0.3151, 0.8601], ["O", 0.6275, 0.8715, 0.5604], ["O", 0.6731, 0.0792, 0.4445], ["B", 0.5563, 0.2063, 0.5253], ["O", 0.3804, 0.9161, 0.5107], ["Al", 0.0928, 0.6166, 0.4999], ["O", 0.3445, 0.6813, 0.6387], ["O", 0.7768, 0.6649, 0.5616], ["O", 0.8472, 0.2025, 0.4771], ["Al", 0.7154, 0.437, 0.7659], ["O", 0.0853, 0.3953, 0.6443], ["O", 0.2953, 0.9121, 0.851], ["Al", 0.8016, 0.0495, 0.4743], ["O", 0.9466, 0.9043, 0.551], ["O", 0.4932, 0.253, 0.7021], ["O", 0.5006, 0.014, 0.8166], ["Al", 0.1454, 0.1609, 0.7702], ["O", 0.1293, 0.6538, 0.6383], ["O", 0.1183, 0.3471, 0.714], ["O", 0.1576, 0.9041, 0.5571], ["O", 0.4775, 0.4567, 0.6614], ["B", 0.7839, 0.3567, 0.6872], ["Al", 0.7696, 0.7744, 0.7764], ["O", 0.0495, 0.003, 0.8664], ["O", 0.4232, 0.1413, 0.6527], ["O", 0.0841, 0.2985, 0.785], ["O", 0.1634, 0.4729, 0.9437], ["O", 0.324, 0.58, 0.7167], ["Al", 0.6871, 0.6802, 0.9313], ["O", 0.4644, 0.2788, 0.5427]]}, "structure_after_r2scan": {"lattice_angstrom": [[11.355, 0.0, 0.0], [0.0, 11.355, 0.0], [0.0, 0.0, 33.269]], "sites_fractional": [["Ga", 0.9962, 0.0073, 0.4175], ["In", 0.2671, 0.2493, 0.4377], ["Ga", 0.9907, 0.4794, 0.4224], ["In", 0.2049, 0.7204, 0.4354], ["Ga", 0.5466, 0.0265, 0.4115], ["In", 0.7479, 0.2639, 0.4224], ["Ga", 0.5231, 0.5205, 0.4272], ["In", 0.7821, 0.7697, 0.4302], ["P", 0.1249, 0.3612, 0.3865], ["P", 0.3889, 0.1297, 0.3856], ["P", 0.1112, 0.8625, 0.3847], ["P", 0.3766, 0.6313, 0.3916], ["P", 0.6102, 0.3808, 0.3805], ["P", 0.8845, 0.1382, 0.3784], ["P", 0.6259, 0.8631, 0.3827], ["P", 0.8828, 0.623, 0.3838], ["Ga", 0.0071, 0.2545, 0.3399], ["In", 0.2497, 0.9969, 0.3439], ["Ga", 0.9986, 0.7448, 0.3407], ["In", 0.2504, 0.4998, 0.3444], ["Ga", 0.4995, 0.2515, 0.34], ["In", 0.7526, 0.0019, 0.34], ["Ga", 0.4943, 0.7469, 0.3429], ["In", 0.75, 0.5021, 0.3398], ["P", 0.1144, 0.125, 0.2986], ["P", 0.3856, 0.375, 0.2986], ["P", 0.1144, 0.625, 0.2986], ["P", 0.3856, 0.875, 0.2986], ["P", 0.6144, 0.125, 0.2986], ["P", 0.8856, 0.375, 0.2986], ["P", 0.6144, 0.625, 0.2986], ["P", 0.8856, 0.875, 0.2986], ["Ga", 0.0, 0.0, 0.256], ["In", 0.25, 0.25, 0.256], ["Ga", 0.0, 0.5, 0.256], ["In", 0.25, 0.75, 0.256], ["Ga", 0.5, 0.0, 0.256], ["In", 0.75, 0.25, 0.256], ["Ga", 0.5, 0.5, 0.256], ["In", 0.75, 0.75, 0.256], ["P", 0.1144, 0.375, 0.2133], ["P", 0.3856, 0.125, 0.2133], ["P", 0.1144, 0.875, 0.2133], ["P", 0.3856, 0.625, 0.2133], ["P", 0.6144, 0.375, 0.2133], ["P", 0.8856, 0.125, 0.2133], ["P", 0.6144, 0.875, 0.2133], ["P", 0.8856, 0.625, 0.2133], ["Ga", 0.0, 0.25, 0.1706], ["In", 0.25, 0.0, 0.1706], ["Ga", 0.0, 0.75, 0.1706], ["In", 0.25, 0.5, 0.1706], ["Ga", 0.5, 0.25, 0.1706], ["In", 0.75, 0.0, 0.1706], ["Ga", 0.5, 0.75, 0.1706], ["In", 0.75, 0.5, 0.1706], ["P", 0.1144, 0.125, 0.128], ["P", 0.3856, 0.375, 0.128], ["P", 0.1144, 0.625, 0.128], ["P", 0.3856, 0.875, 0.128], ["P", 0.6144, 0.125, 0.128], ["P", 0.8856, 0.375, 0.128], ["P", 0.6144, 0.625, 0.128], ["P", 0.8856, 0.875, 0.128], ["Ga", 0.0038, 0.9937, 0.084], ["In", 0.249, 0.2515, 0.0847], ["Ga", 0.9995, 0.4992, 0.0859], ["In", 0.2493, 0.75, 0.0836], ["Ga", 0.4986, 0.0032, 0.0864], ["In", 0.7554, 0.2462, 0.086], ["Ga", 0.4952, 0.5037, 0.0868], ["In", 0.7524, 0.7494, 0.0851], ["P", 0.1246, 0.3913, 0.0414], ["P", 0.385, 0.1231, 0.0424], ["P", 0.1238, 0.8823, 0.0366], ["P", 0.3798, 0.617, 0.0416], ["P", 0.618, 0.3808, 0.049], ["P", 0.8804, 0.1147, 0.0397], ["P", 0.6139, 0.8804, 0.0454], ["P", 0.8746, 0.6105, 0.0424], ["Ga", 0.0296, 0.233, 0.0146], ["In", 0.3027, 0.9793, 0.9911], ["Ga", 0.0195, 0.7207, 0.0114], ["In", 0.2708, 0.5, 0.986], ["Ga", 0.5049, 0.2604, 0.0073], ["In", 0.7107, 0.0219, 0.998], ["Ga", 0.4958, 0.7538, 0.0045], ["In", 0.7042, 0.5111, 0.9962], ["O", 0.2334, 0.0538, 0.9343], ["O", 0.3997, 0.3639, 0.4555], ["B", 0.884, 0.3058, 0.4872], ["O", 0.1705, 0.3037, 0.5519], ["Al", 0.6609, 0.2715, 0.6023], ["Al", 0.5601, 0.85, 0.8319], ["B", 0.293, 0.4455, 0.8521], ["Al", 0.3819, 0.5789, 0.6795], ["O", 0.1756, 0.7273, 0.4991], ["O", 0.909, 0.3335, 0.5252], ["B", 0.3722, 0.6875, 0.6014], ["O", 0.2266, 0.3042, 0.6779], ["O", 0.07, 0.8375, 0.7942], ["O", 0.7683, 0.0004, 0.5888], ["Al", 0.4201, 0.6255, 0.8922], ["B", 0.0227, 0.9504, 0.5438], ["O", 0.6192, 0.6545, 0.4439], ["O", 0.7034, 0.5758, 0.6479], ["B", 0.9656, 0.0646, 0.8903], ["O", 0.4964, 0.0232, 0.6057], ["O", 0.4866, 0.6561, 0.5979], ["B", 0.4807, 0.4479, 0.9536], ["O", 0.3199, 0.1255, 0.8728], ["O", 0.1843, 0.4777, 0.5917], ["O", 0.6474, 0.7162, 0.8202], ["Al", 0.4198, 0.2785, 0.7559], ["O", 0.5622, 0.0584, 0.6875], ["B", 0.5077, 0.3447, 0.4742], ["B", 0.4187, 0.2854, 0.5852], ["O", 0.8248, 0.222, 0.6033], ["O", 0.6827, 0.4227, 0.7159], ["Al", 0.8754, 0.078, 0.6202], ["B", 0.3342, 0.0975, 0.9109], ["B", 0.676, 0.9025, 0.9092], ["O", 0.8302, 0.0331, 0.6694], ["O", 0.8034, 0.5811, 0.9479], ["O", 0.5024, 0.279, 0.6144], ["B", 0.8172, 0.6662, 0.5284], ["B", 0.1841, 0.7196, 0.6402], ["O", 0.7535, 0.7, 0.4932], ["O", 0.1204, 0.4731, 0.5123], ["O", 0.7047, 0.4791, 0.8171], ["B", 0.8706, 0.5782, 0.9124], ["B", 0.7817, 0.1998, 0.8808], ["O", 0.1699, 0.0529, 0.8086], ["O", 0.5859, 0.4351, 0.4691], ["O", 0.9655, 0.1215, 0.7448], ["B", 0.3245, 0.796, 0.8647], ["O", 0.4346, 0.1028, 0.9325], ["O", 0.1265, 0.2782, 0.4846], ["O", 0.3825, 0.5077, 0.8584], ["Al", 0.8412, 0.3963, 0.8263], ["B", 0.1258, 0.1122, 0.9442], ["O", 0.7167, 0.681, 0.7333], ["Al", 0.5874, 0.1266, 0.928], ["O", 0.2113, 0.1678, 0.7362], ["O", 0.1784, 0.8358, 0.6412], ["O", 0.4784, 0.0664, 0.5238], ["Al", 0.6787, 0.5964, 0.85], ["O", 0.4095, 0.5392, 0.9396], ["Al", 0.1369, 0.1207, 0.4924], ["O", 0.5534, 0.6499, 0.5133], ["O", 0.6121, 0.6685, 0.9789], ["O", 0.9887, 0.5671, 0.9141], ["O", 0.0213, 0.0414, 0.6147], ["O", 0.7425, 0.9955, 0.5196], ["O", 0.293, 0.7195, 0.894], ["O", 0.1726, 0.5105, 0.7769], ["O", 0.6382, 0.891, 0.7833], ["O", 0.7342, 0.8066, 0.9219], ["O", 0.4129, 0.3663, 0.977], ["O", 0.8428, 0.2865, 0.7003], ["B", 0.2039, 0.2805, 0.723], ["O", 0.3062, 0.7355, 0.5725], ["B", 0.6607, 0.9944, 0.765], ["Al", 0.591, 0.0091, 0.5638], ["B", 0.1083, 0.344, 0.6769], ["O", 0.5962, 0.093, 0.7748], ["O", 0.2934, 0.1179, 0.4937], ["Al", 0.2436, 0.8196, 0.5358], ["Al", 0.1094, 0.9229, 0.8334], ["O", 0.9668, 0.8828, 0.7335], ["O", 0.1162, 0.085, 0.4419], ["B", 0.8088, 0.964, 0.5522], ["O", 0.0373, 0.0487, 0.5217], ["Al", 0.5806, 0.7148, 0.5605], ["O", 0.5263, 0.6181, 0.6898], ["Al", 0.091, 0.4173, 0.8085], ["B", 0.2168, 0.3699, 0.5822], ["O", 0.1312, 0.1553, 0.9825], ["O", 0.9155, 0.4878, 0.5957], ["O", 0.2843, 0.3607, 0.7455], ["B", 0.4707, 0.1272, 0.6838], ["Al", 0.8949, 0.0071, 0.719], ["Al", 0.5934, 0.4761, 0.6729], ["O", 0.0632, 0.6028, 0.4486], ["B", 0.3887, 0.0476, 0.6183], ["B", 0.4914, 0.0784, 0.7942], ["O", 0.666, 0.9936, 0.9382], ["O", 0.8689, 0.7972, 0.79], ["O", 0.5492, 0.2436, 0.4912], ["Al", 0.3137, 0.0426, 0.8294], ["O", 0.8511, 0.0981, 0.8862], ["O", 0.5788, 0.6227, 0.8916], ["O", 0.8117, 0.3295, 0.7774], ["Al", 0.767, 0.5415, 0.6016], ["B", 0.1357, 0.3579, 0.5163], ["O", 0.0952, 0.6451, 0.972], ["Al", 0.1473, 0.957, 0.6112], ["O", 0.8061, 0.5975, 0.8792], ["O", 0.6657, 0.1974, 0.8919], ["O", 0.2052, 0.3817, 0.8449], ["Al", 0.6619, 0.696, 0.6857], ["O", 0.741, 0.9968, 0.7345], ["B", 0.0757, 0.5585, 0.9421], ["B", 0.6329, 0.6622, 0.4849], ["Al", 0.9294, 0.2782, 0.7457], ["Al", 0.3767, 0.2967, 0.6566], ["B", 0.2459, 0.4876, 0.7472], ["Al", 0.057, 0.511, 0.6183], ["O", 0.6185, 0.175, 0.5584], ["O", 0.4342, 0.7694, 0.849], ["O", 0.9323, 0.6452, 0.5253], ["O", 0.7147, 0.4068, 0.58], ["O", 0.4001, 0.1565, 0.7907], ["O", 0.2835, 0.0229, 0.6019], ["O", 0.0276, 0.1203, 0.9223], ["Al", 0.8628, 0.3484, 0.5744], ["B", 0.9685, 0.836, 0.7721], ["B", 0.367, 0.0332, 0.5101], ["O", 0.8692, 0.9374, 0.448], ["O", 0.6151, 0.1736, 0.9793], ["O", 0.3113, 0.3166, 0.6038], ["O", 0.4016, 0.843, 0.9736], ["Al", 0.6867, 0.9733, 0.6817], ["O", 0.6667, 0.834, 0.6665], ["O", 0.8859, 0.3845, 0.4539], ["O", 0.9655, 0.4777, 0.8252], ["O", 0.62, 0.92, 0.8742], ["O", 0.5968, 0.4353, 0.9509], ["O", 0.5274, 0.3649, 0.7739], ["O", 0.676, 0.3346, 0.6555], ["O", 0.8313, 0.2954, 0.8644], ["O", 0.5961, 0.8596, 0.5566], ["O", 0.6668, 0.0889, 0.4396], ["B", 0.5204, 0.1953, 0.5295], ["O", 0.3316, 0.9195, 0.5109], ["Al", 0.0669, 0.6109, 0.5022], ["O", 0.3107, 0.6669, 0.6397], ["O", 0.7454, 0.6521, 0.563], ["O", 0.839, 0.1957, 0.4757], ["Al", 0.6717, 0.4039, 0.7704], ["O", 0.0453, 0.3851, 0.6476], ["O", 0.2592, 0.8929, 0.8507], ["Al", 0.7826, 0.0483, 0.4733], ["O", 0.9133, 0.9024, 0.5492], ["O", 0.4486, 0.2313, 0.7049], ["O", 0.459, 0.9824, 0.8168], ["Al", 0.1028, 0.1406, 0.772], ["O", 0.0942, 0.6436, 0.6396], ["O", 0.0767, 0.3303, 0.7168], ["O", 0.1204, 0.8913, 0.5601], ["O", 0.4384, 0.4388, 0.6645], ["B", 0.7433, 0.34, 0.6909], ["Al", 0.7308, 0.7568, 0.7767], ["O", 0.0162, 0.9781, 0.8694], ["O", 0.3825, 0.1223, 0.6542], ["O", 0.0467, 0.2792, 0.7878], ["O", 0.1518, 0.4677, 0.9418], ["O", 0.283, 0.559, 0.7178], ["Al", 0.6787, 0.6682, 0.9299], ["O", 0.426, 0.2661, 0.5464]]}, "definitions": "The barrier for holes is the channel's valence edge less the insulator's, and that for electrons is the insulator's conduction edge less the channel's. By our own rule, the glass's valence edge passes over one filled level for every 20 anions, which in oxides usually puts it 0.2 to 0.7 eV under the highest, and with nitrogen can put it further. Its conduction edge passes over up to as many empty levels that are spread over fewer than ten atoms.", "run_times": ["r²SCAN and HSE06 on the channel's crystal in our DFT code (8 atoms): 85 s on 16 vCPUs (Intel Xeon).", "melt, quench and vibrations of the glass with PET-MAD, 6 runs (130 atoms): 977 to 2,703 s each on 4 vCPUs (AMD EPYC, Intel Xeon).", "r²SCAN relaxation of the glass in our DFT code, 6 runs (130 atoms): 220 to 573 s each on 16 vCPUs (AMD EPYC, Intel Xeon).", "levels of the glass in our DFT code, once with HSE06 and twice with dielectric-dependent PBE0, 6 runs (130 atoms): 246 to 554 s each on 16 vCPUs (AMD EPYC, Intel Xeon).", "melt and quench of the insulator on the channel with PET-MAD, 10 runs (260 atoms): 550 to 1,714 s each on 16 vCPUs (AMD EPYC, Intel Xeon).", "r²SCAN relaxation of the stack in our DFT code, 10 runs (260 atoms): 220 to 495 s each on 16 vCPUs (AMD EPYC, Intel Xeon)."]}